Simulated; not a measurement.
{"formula": "ThSi", "space_group": "Pnma", "property": "relaxed structure and ground state", "method": {"name": "vdW-DF-cx", "program": "VASP 6.6.1", "in_general": "The crystal is relaxed with density functional theory in VASP, a plane-wave PAW code, using vdW-DF-cx, a nonlocal van der Waals functional, with spin. DFT starts from a learned potential's guess (PET-MAD or PET-OMat) where that lies near the starting structure, and from the starting structure too where the guess goes far. A few collinear magnetic orders are tried wherever a moment survives, and the relaxation keeps the starting symmetry unless such an order lowers it. All this is at 0 K, for perfectly ordered crystals, without zero-point energy, spin–orbit coupling or a Hubbard U. VASP gives the energies, forces and stresses, and our own optimiser moves the atoms and the cell, with the stress corrected for the finite cutoff."}, "notes": ["Thorium has no stable isotope, so this crystal is radioactive."], "values": {"volume_Å3_per_atom": 23.78, "density_g_per_cm3": 9.08, "formation_energy_eV_per_atom": -0.719, "band_gap_eV": 0.0, "magnetic_order": "none"}, "structure": {"cell": {"a": 7.924, "b": 4.098, "c": 5.858}, "sites": [["Th", "4c", 0.18, 0.25, 0.1227], ["Si", "4c", 0.0381, 0.25, 0.628]], "relaxed_in": "vdW-DF-cx", "starting_structure": "a measured one from the Crystallography Open Database", "before_relaxation": {"space_group": "Pnma", "cell": {"a": 7.88, "b": 4.15, "c": 5.89}, "sites": [["Th", "4c", 0.18, 0.25, 0.13], ["Si", "4c", 0.03, 0.25, 0.61]]}}, "measured": ["Measured at an unlisted temperature: a = 7.880 Å, b = 4.150 Å and c = 5.890 Å (Jacobson et al., Journal of the American Chemical Society 78, 4850, 1956; COD 4124657). The relaxed volume is 1.2% smaller. In the measured cell, the relaxed fractional coordinates put every atom within 0.13 Å of its measured place. One Si atom's 2 nearest Si in the measured crystal lie at a mean of 2.49 Å, and in the relaxed one the same atoms lie at a mean of 2.61 Å. Either the calculation or the measurement may be at fault, since published coordinates are often much less sure than the cell."], "notes_on_the_results": {"notes": ["Relaxed ThSi: space group Pnma, 8 atoms in the primitive cell, 23.78 Å³ per atom, 9.08 g/cm³", "Neighbours: Th has 7 Si at 3.03 to 3.19 Å and 6 Th (4 at 3.74 and 2 at 3.80 Å). Si has 2 Si at 2.61 Å (103° apart) and 7 Th at 3.03 to 3.19 Å.", "Formation energy: −0.719 eV per atom, from fcc Th (space group Fm-3m) and Si (space group Fd-3m).", "Magnetism: no moments. No lower state came from starting with parallel spins.", "Band gap (vdW-DF-cx): none, so it is a metal. The density of states at the Fermi level, averaged over about 0.1 eV, is 0.65 per eV per atom."]}, "run_times": {"this_calculation": ["VASP, vdW-DF-cx single point, 4 runs (8 atoms): from 30 s (120 k-points, light settings) to 56 s (240 k-points) on 16 vCPUs (AMD EPYC), summing to 2.9 min.", "The learned potential PET-OMat, finite-difference Hessian to precondition DFT's relaxation (8 atoms): 8 s on 4 vCPUs (Intel Xeon).", "VASP, vdW-DF-cx relaxation (8 atoms, 108 k-points, 4 steps): 2.8 min on 16 vCPUs (AMD EPYC).", "VASP, vdW-DF-cx single point with band energies (8 atoms, 240 k-points, bands at 138 k-points): 1.7 min on 16 vCPUs (Intel Xeon).", "Together these used 2.0 vCPU-hours."]}}